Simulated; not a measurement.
{"formula": "RbTl2BrF2", "space_group": "P2_1/m", "property": "band gap", "method": {"name": "HSE06, without phonons or spin–orbit coupling, but for the values that name the coupling", "program": "dft", "known_error": "In our tests on ten halides of Tl or Pb, HSE06 without spin–orbit coupling missed the measured gap by 0.3 eV on average, either way."}, "notes": ["HSE06's band edges were sought on its k-mesh, at points where the ground state's bands lie at or near their edges, and where its own levels pointed to a narrower gap. So a place that symmetry doesn't fix is usually taken from those bands, and is only rough.", "The change that spin–orbit coupling makes to the gap is from HSE06 made self-consistent with it.", "In our tests on five halides of Tl or Pb, HSE06's gap with the coupling was 0.4 to 1.0 eV narrower than the measured one.", "Coordinates of k are in the reciprocal axes of the conventional cell."], "structure": {"cell": {"a": 7.223, "b": 6.221, "c": 7.411, "beta": 105.56}, "sites": [["Rb", "2e", 0.1776, 0.25, 0.4536], ["Tl", "2e", 0.0786, 0.25, 0.9522], ["Tl", "2e", 0.5949, 0.25, 0.162], ["Br", "2e", 0.656, 0.25, 0.7163], ["F", "4f", 0.1409, 0.509, 0.7376]], "relaxed_in": "r²SCAN+rVV10", "starting_structure": "a calculated one from the Alexandria database"}, "values": {"band_gap_eV": 3.77, "gap_type": "indirect", "valence_top_at": "zone-boundary point k = (0.5, 0, −0.5)", "conduction_bottom_at": "near k = (0, 0.21, 0.5)", "least_direct_gap_eV": 4.13, "least_direct_gap_at": "zone-boundary point k = (0.5, 0, −0.5)", "band_gap_with_spin_orbit_eV": 3.61, "least_direct_gap_with_spin_orbit_eV": 3.87}, "ground_state": {"method": "r²SCAN+rVV10", "program": "dft", "energy_above_hull_meV_per_atom": 18, "band_gap_eV": 3.36, "band_gap_with_spin_orbit_eV": 3.19, "magnetic_order": "none"}, "run_times": {"this_property": ["HSE06 single point with band energies, 2 runs (12 atoms): 12 s (18 k-points, bands at 2 k-points) and 23 s (3×3×3 k-mesh, bands at 8 k-points) on 16 vCPUs (Intel Xeon).", "HSE06+SOC single point with band energies (12 atoms, 18 k-points, bands at 2 k-points): 1.7 min on 16 vCPUs (Intel Xeon).", "Together these used 36 vCPU-minutes."]}}